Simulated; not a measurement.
{"formula": "MnPtSn", "space_group": "F-43m", "property": "plasma frequency and Fermi velocity", "method": {"name": "r²SCAN", "program": "The DFT code and BoltzTraP2 26.3.1", "known_error": "In our tests on 28 metals, its plasma frequencies missed the measured ones by 13% in the median and were mostly too high, most of all in the magnets Fe and FeSn, at 1.7 and 2.6 times the measured."}, "notes": ["BoltzTraP2 interpolated the bands from 120 irreducible k-points. The sums over the Fermi surface are at 300 K, without spin–orbit coupling. The plasma frequency is Drude's, unscreened. All electrons are taken to have one mean free path λ, which isn't calculated. Correlations that make electrons heavier are left out.", "These are the figures of the magnetic order that is given, and can change much with that order.", "The remaining notes are on the crystal's structure and ground state.", "r²SCAN can give a metal moments that are too large, or that the real one lacks, and can choose the wrong order.", "r²SCAN's large moments on Mn made several metals' volumes over 5% too large in our tests."], "caution": "The crystal's structure or ground state is in some doubt; see the notes after the results.", "values": {"plasma_frequency_eV": 6.38, "rms_fermi_velocity_1e5_m_per_s": 7.39, "resistivity_times_mean_free_path_1e-16_ohm_m2": 9.89, "spin_polarisation_of_current_percent": 43}, "structure": {"cell": {"a": 6.206}, "sites": [["Mn", "4a", 0, 0, 0], ["Pt", "4c", 0.25, 0.25, 0.25], ["Sn", "4b", 0.5, 0.5, 0.5]], "relaxed_in": "r²SCAN", "starting_structure": "a measured one from the Crystallography Open Database"}, "ground_state": {"method": "r²SCAN", "program": "dft", "energy_above_hull_meV_per_atom": 0, "magnetic_order": "ferromagnetic"}, "notes_on_the_results": {"notes": ["The mean plasma frequency is 5.40 eV for the majority spin and 3.39 eV for the minority spin, which add in squares. In these sums the two spins have 0.21 and 0.36 states per eV and atom, with root-mean-square velocities of 10.3 and 4.94 × 10⁵ m/s. With one relaxation time, the current's spin polarisation is 43%, in favour of the majority spin.", "The remaining notes are on the crystal's structure and ground state.", "Learned potentials relaxed some other structures of this formula and put them higher, and DFT didn't calculate them, so one may still be lower."]}, "run_times": {"this_property": ["r²SCAN single point with band energies, 3 runs (3 atoms, 16×16×16 k-mesh, spin-polarised): from 24 s (bands at 56 k-points) to 39 s (bands at 320 k-points) on 4 vCPUs (AMD EPYC), summing to 89 s.", "BoltzTraP2, band interpolation and Boltzmann transport, 2 runs (3 atoms, 6 bands): 13 s (56 irreducible k-points) and 15 s (120 irreducible k-points) on 4 vCPUs (Intel Xeon).", "Together these used 7.8 vCPU-minutes."]}}